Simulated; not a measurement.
{"series": "added O, on diamond(111), with one H on each top C atom", "what_changes": "the coverage", "about": "These values are gathered from the members' own records, and the series may have further members that aren't given here. A pair of members is compared in the methods that have both. The methods disagree on it if two put it in opposite orders, each by more than any stated margin, and it's otherwise too close to tell if one is within that margin. Signs are counted likewise. A percentage is null where the mean size is within the margin. Agreement between methods doesn't show that they're right.", "quantities": [{"quantity": "the mean energy of 1/2 O₂(g) → O(surface), in eV", "methods_and_checks": ["r²SCAN+rVV10, on the lowest structures that a search on learned potentials and DFT's relaxations found. A mean or a change counts from the starting surface. RPBE, rev-vdW-DF2 and HSE06 are single points on the r²SCAN+rVV10 structures and lattice, and of those only rev-vdW-DF2 has dispersion. The cell keeps the untreated lattice, so a modified layer can be strained. Energies have no zero-point, thermal or spin–orbit terms, and none is a barrier. Against measurements, r²SCAN+rVV10 overbound atoms on metals by a mean 12% of their bonds (28% for halogens), where RPBE erred by 5%, and its shifts of levels were off by 38%. Both missed our marks. No binding energy was checked on a semiconductor."], "members": [{"member": "1.1 per nm², or 1/16 for each (1×1) cell of the unreconstructed face", "note": "The added atoms lie on the surface, and break none of its back bonds.", "r²SCAN+rVV10": -1.65, "RPBE": -1.2, "rev-vdW-DF2": -1.62, "HSE06": -1.54}, {"member": "2.3 per nm², or 1/8 for each (1×1) cell of the unreconstructed face", "note": "The added atoms lie on the surface, and break none of its back bonds.", "r²SCAN+rVV10": -1.72, "RPBE": -1.25, "rev-vdW-DF2": -1.69, "HSE06": -1.61}, {"member": "9.1 per nm², or 1/2 for each (1×1) cell of the unreconstructed face", "note": "The added atoms lie on the surface, and break none of its back bonds.", "r²SCAN+rVV10": -1.85, "RPBE": -1.35, "rev-vdW-DF2": -1.82, "HSE06": -1.72}, {"member": "18.3 per nm², or 1 for each (1×1) cell of the unreconstructed face", "note": "The added atoms lie on the surface, and break none of its back bonds.", "r²SCAN+rVV10": -1.51, "RPBE": -0.92, "rev-vdW-DF2": -1.47, "HSE06": -1.36}], "agreement": {"margin": 0.03, "all methods": {"on_each_member's_sign": {"agree": 4, "disagree": 0}, "on_each_pair's_order": {"agree": 6, "disagree": 0}}, "RPBE against r²SCAN+rVV10": {"on_each_member's_sign": {"agree": 4, "disagree": 0}, "on_each_pair's_order": {"agree": 6, "disagree": 0}, "mean_difference": 0.502, "mean_absolute_difference_as_percent_of_the_mean_size": 29.9, "mean_absolute_difference_in_changes_between_members_as_percent_of_their_mean_size": 41.3}, "rev-vdW-DF2 against r²SCAN+rVV10": {"on_each_member's_sign": {"agree": 4, "disagree": 0}, "on_each_pair's_order": {"agree": 6, "disagree": 0}, "mean_difference": 0.0325, "mean_absolute_difference_as_percent_of_the_mean_size": 1.9, "mean_absolute_difference_in_changes_between_members_as_percent_of_their_mean_size": 2.8}, "HSE06 against r²SCAN+rVV10": {"on_each_member's_sign": {"agree": 4, "disagree": 0}, "on_each_pair's_order": {"agree": 6, "disagree": 0}, "mean_difference": 0.125, "mean_absolute_difference_as_percent_of_the_mean_size": 7.4, "mean_absolute_difference_in_changes_between_members_as_percent_of_their_mean_size": 12.8}}}, {"quantity": "the rise of the vacuum level over the slab's inside, in eV", "methods_and_checks": ["r²SCAN+rVV10, on the lowest structures that a search on learned potentials and DFT's relaxations found. A mean or a change counts from the starting surface. RPBE, rev-vdW-DF2 and HSE06 are single points on the r²SCAN+rVV10 structures and lattice, and of those only rev-vdW-DF2 has dispersion. The cell keeps the untreated lattice, so a modified layer can be strained. Energies have no zero-point, thermal or spin–orbit terms, and none is a barrier. Against measurements, r²SCAN+rVV10 overbound atoms on metals by a mean 12% of their bonds (28% for halogens), where RPBE erred by 5%, and its shifts of levels were off by 38%. Both missed our marks. No binding energy was checked on a semiconductor."], "members": [{"member": "1.1 per nm², or 1/16 for each (1×1) cell of the unreconstructed face", "r²SCAN+rVV10": 0.13, "RPBE": 0.13, "rev-vdW-DF2": 0.12, "HSE06": 0.15}, {"member": "2.3 per nm², or 1/8 for each (1×1) cell of the unreconstructed face", "r²SCAN+rVV10": 0.27, "RPBE": 0.27, "rev-vdW-DF2": 0.26, "HSE06": 0.31}, {"member": "9.1 per nm², or 1/2 for each (1×1) cell of the unreconstructed face", "r²SCAN+rVV10": 1.2, "RPBE": 1.16, "rev-vdW-DF2": 1.15, "HSE06": 1.32}, {"member": "18.3 per nm², or 1 for each (1×1) cell of the unreconstructed face", "r²SCAN+rVV10": 1.95, "RPBE": 1.85, "rev-vdW-DF2": 1.87, "HSE06": 2.13}], "agreement": {"margin": 0.03, "all methods": {"on_each_member's_sign": {"agree": 4, "disagree": 0}, "on_each_pair's_order": {"agree": 6, "disagree": 0}}, "RPBE against r²SCAN+rVV10": {"on_each_member's_sign": {"agree": 4, "disagree": 0}, "on_each_pair's_order": {"agree": 6, "disagree": 0}, "mean_difference": -0.035, "mean_absolute_difference_as_percent_of_the_mean_size": 3.9, "mean_absolute_difference_in_changes_between_members_as_percent_of_their_mean_size": 5.3}, "rev-vdW-DF2 against r²SCAN+rVV10": {"on_each_member's_sign": {"agree": 4, "disagree": 0}, "on_each_pair's_order": {"agree": 6, "disagree": 0}, "mean_difference": -0.0375, "mean_absolute_difference_as_percent_of_the_mean_size": 4.2, "mean_absolute_difference_in_changes_between_members_as_percent_of_their_mean_size": 3.9}, "HSE06 against r²SCAN+rVV10": {"on_each_member's_sign": {"agree": 4, "disagree": 0}, "on_each_pair's_order": {"agree": 6, "disagree": 0}, "mean_difference": 0.09, "mean_absolute_difference_as_percent_of_the_mean_size": 10.1, "mean_absolute_difference_in_changes_between_members_as_percent_of_their_mean_size": 8.8}}}, {"quantity": "the energy to take off CO(g), in eV", "methods_and_checks": ["r²SCAN+rVV10. Each value is one local removal from the lowest structure that a search found, with ligands from within 5 Å. What stays behind was only relaxed, so a value is an upper bound, and can jump by several eV between members with the atom that was within reach and how well its hole heals. All the methods share those structures, so their agreement doesn't make such a jump a trend in etching. None has been checked against a measurement. RPBE, rev-vdW-DF2 and HSE06 are single points on the r²SCAN+rVV10 structures and lattice, and of those only rev-vdW-DF2 has dispersion. The cell keeps the untreated lattice, so a modified layer can be strained. Energies have no zero-point, thermal or spin–orbit terms, and none is a barrier."], "members": [{"member": "1.1 per nm², or 1/16 for each (1×1) cell of the unreconstructed face", "note": "Bonds cut: 3 C–C, 1 C–H, 1 C–O and 1 O–H. It had none of its 1 ligand, and took 1 from other atoms.", "r²SCAN+rVV10": 4.93, "RPBE": 4.03, "rev-vdW-DF2": 4.94, "HSE06": 4.96}, {"member": "2.3 per nm², or 1/8 for each (1×1) cell of the unreconstructed face", "note": "Bonds cut: 3 C–C and 1 O–H. It had 1 of its 1 ligand already.", "r²SCAN+rVV10": 4.99, "RPBE": 4.03, "rev-vdW-DF2": 4.98, "HSE06": 5.01}, {"member": "9.1 per nm², or 1/2 for each (1×1) cell of the unreconstructed face", "note": "Bonds cut: 1 C–O, 1 O–H, 3 C–C and 1 C–H. It had none of its 1 ligand, and took 1 from other atoms.", "r²SCAN+rVV10": 5.28, "RPBE": 4.23, "rev-vdW-DF2": 5.28, "HSE06": 5.26}, {"member": "18.3 per nm², or 1 for each (1×1) cell of the unreconstructed face", "note": "Bonds cut: 3 C–C and 1 O–H. It had 1 of its 1 ligand already.", "r²SCAN+rVV10": 6.08, "RPBE": 4.68, "rev-vdW-DF2": 5.89, "HSE06": 6.1}], "agreement": {"margin": 0.03, "all methods": {"on_each_member's_sign": {"agree": 4, "disagree": 0}, "on_each_pair's_order": {"agree": 5, "disagree": 0, "too_close_to_tell": 1}}, "RPBE against r²SCAN+rVV10": {"on_each_member's_sign": {"agree": 4, "disagree": 0}, "on_each_pair's_order": {"agree": 5, "disagree": 0, "too_close_to_tell": 1}, "mean_difference": -1.08, "mean_absolute_difference_as_percent_of_the_mean_size": 20.3, "mean_absolute_difference_in_changes_between_members_as_percent_of_their_mean_size": 42.5}, "rev-vdW-DF2 against r²SCAN+rVV10": {"on_each_member's_sign": {"agree": 4, "disagree": 0}, "on_each_pair's_order": {"agree": 6, "disagree": 0}, "mean_difference": -0.0475, "mean_absolute_difference_as_percent_of_the_mean_size": 1.0, "mean_absolute_difference_in_changes_between_members_as_percent_of_their_mean_size": 16.3}, "HSE06 against r²SCAN+rVV10": {"on_each_member's_sign": {"agree": 4, "disagree": 0}, "on_each_pair's_order": {"agree": 6, "disagree": 0}, "mean_difference": 0.0125, "mean_absolute_difference_as_percent_of_the_mean_size": 0.4, "mean_absolute_difference_in_changes_between_members_as_percent_of_their_mean_size": 4.0}}}, {"quantity": "the mean energy of H₂O(g) → O(surface) + H₂(g), with the RPA, in eV", "methods_and_checks": ["r²SCAN+rVV10, as for the other mean energy. The RPA is exact exchange and the random-phase approximation's correlation on PBEsol's orbitals, in the DFT code, as single points without spin on the r²SCAN+rVV10 structures, and rSE adds renormalised single excitations. The slabs have one shifted k-point, or 2×2 where that needed a large correction, and 10 Å or more of vacuum, and the response a cutoff of 200 eV, with the DFT code's own corrections for the mesh and that cutoff. A 2×2 mesh moved three such energies by at most 2%, and six with large corrections by 1 to 22% (about 0.02 eV at most). 400 eV moved three on Si(100) by about 1%. These values haven't been checked against measurements."], "members": [{"member": "1.1 per nm², or 1/16 for each (1×1) cell of the unreconstructed face", "r²SCAN+rVV10": 0.83, "RPA": 0.88, "RPA+rSE": 0.72}, {"member": "2.3 per nm², or 1/8 for each (1×1) cell of the unreconstructed face", "r²SCAN+rVV10": 0.76, "RPA": 0.83, "RPA+rSE": 0.65}, {"member": "9.1 per nm², or 1/2 for each (1×1) cell of the unreconstructed face", "r²SCAN+rVV10": 0.64, "RPA": 0.72, "RPA+rSE": 0.54}, {"member": "18.3 per nm², or 1 for each (1×1) cell of the unreconstructed face", "r²SCAN+rVV10": 0.97, "RPA": 1.08, "RPA+rSE": 0.88}], "agreement": {"margin": 0.03, "all methods": {"on_each_member's_sign": {"agree": 4, "disagree": 0}, "on_each_pair's_order": {"agree": 6, "disagree": 0}}, "RPA against r²SCAN+rVV10": {"on_each_member's_sign": {"agree": 4, "disagree": 0}, "on_each_pair's_order": {"agree": 6, "disagree": 0}, "mean_difference": 0.0775, "mean_absolute_difference_as_percent_of_the_mean_size": 9.7, "mean_absolute_difference_in_changes_between_members_as_percent_of_their_mean_size": 17.9}, "RPA+rSE against r²SCAN+rVV10": {"on_each_member's_sign": {"agree": 4, "disagree": 0}, "on_each_pair's_order": {"agree": 6, "disagree": 0}, "mean_difference": -0.102, "mean_absolute_difference_as_percent_of_the_mean_size": 12.8, "mean_absolute_difference_in_changes_between_members_as_percent_of_their_mean_size": 6.6}}}, {"quantity": "the energy to take off CO₂(g), in eV", "methods_and_checks": ["r²SCAN+rVV10. Each value is one local removal from the lowest structure that a search found, with ligands from within 5 Å. What stays behind was only relaxed, so a value is an upper bound, and can jump by several eV between members with the atom that was within reach and how well its hole heals. All the methods share those structures, so their agreement doesn't make such a jump a trend in etching. None has been checked against a measurement. RPBE, rev-vdW-DF2 and HSE06 are single points on the r²SCAN+rVV10 structures and lattice, and of those only rev-vdW-DF2 has dispersion. The cell keeps the untreated lattice, so a modified layer can be strained. Energies have no zero-point, thermal or spin–orbit terms, and none is a barrier."], "members": [{"member": "2.3 per nm², or 1/8 for each (1×1) cell of the unreconstructed face", "note": "Bonds cut: 3 C–C, 1 C–H, 2 C–O and 2 O–H. It had none of its 2 ligands, and took 2 from other atoms.", "r²SCAN+rVV10": 3.49, "RPBE": 2.27, "rev-vdW-DF2": 3.5, "HSE06": 3.44}, {"member": "9.1 per nm², or 1/2 for each (1×1) cell of the unreconstructed face", "note": "Bonds cut: 2 C–O, 2 O–H, 3 C–C and 1 C–H. It had none of its 2 ligands, and took 2 from other atoms.", "r²SCAN+rVV10": 4.13, "RPBE": 2.73, "rev-vdW-DF2": 4.15, "HSE06": 4.02}, {"member": "18.3 per nm², or 1 for each (1×1) cell of the unreconstructed face", "note": "Bonds cut: 3 C–C, 2 O–H and 1 C–O. It had 1 of its 2 ligands, and took 1 from other atoms.", "r²SCAN+rVV10": 2.28, "RPBE": 0.45, "rev-vdW-DF2": 2.19, "HSE06": 2.06}], "agreement": {"margin": 0.03, "all methods": {"on_each_member's_sign": {"agree": 3, "disagree": 0}, "on_each_pair's_order": {"agree": 3, "disagree": 0}}, "RPBE against r²SCAN+rVV10": {"on_each_member's_sign": {"agree": 3, "disagree": 0}, "on_each_pair's_order": {"agree": 3, "disagree": 0}, "mean_difference": -1.48, "mean_absolute_difference_as_percent_of_the_mean_size": 44.9, "mean_absolute_difference_in_changes_between_members_as_percent_of_their_mean_size": 33.0}, "rev-vdW-DF2 against r²SCAN+rVV10": {"on_each_member's_sign": {"agree": 3, "disagree": 0}, "on_each_pair's_order": {"agree": 3, "disagree": 0}, "mean_difference": -0.02, "mean_absolute_difference_as_percent_of_the_mean_size": 1.2, "mean_absolute_difference_in_changes_between_members_as_percent_of_their_mean_size": 5.9}, "HSE06 against r²SCAN+rVV10": {"on_each_member's_sign": {"agree": 3, "disagree": 0}, "on_each_pair's_order": {"agree": 3, "disagree": 0}, "mean_difference": -0.127, "mean_absolute_difference_as_percent_of_the_mean_size": 3.8, "mean_absolute_difference_in_changes_between_members_as_percent_of_their_mean_size": 9.2}}}, {"quantity": "the energy to take off C(g), in eV", "methods_and_checks": ["r²SCAN+rVV10. Each value is one local removal from the lowest structure that a search found, with ligands from within 5 Å. What stays behind was only relaxed, so a value is an upper bound, and can jump by several eV between members with the atom that was within reach and how well its hole heals. All the methods share those structures, so their agreement doesn't make such a jump a trend in etching. None has been checked against a measurement. RPBE, rev-vdW-DF2 and HSE06 are single points on the r²SCAN+rVV10 structures and lattice, and of those only rev-vdW-DF2 has dispersion. The cell keeps the untreated lattice, so a modified layer can be strained. Energies have no zero-point, thermal or spin–orbit terms, and none is a barrier."], "members": [{"member": "2.3 per nm², or 1/8 for each (1×1) cell of the unreconstructed face", "note": "Bonds cut: 3 C–C and 1 C–O.", "r²SCAN+rVV10": 12.22, "RPBE": 10.96, "rev-vdW-DF2": 12.04, "HSE06": 12.67}, {"member": "9.1 per nm², or 1/2 for each (1×1) cell of the unreconstructed face", "note": "Bonds cut: 3 C–C and 1 C–O.", "r²SCAN+rVV10": 12.18, "RPBE": 11.01, "rev-vdW-DF2": 12.02, "HSE06": 12.69}, {"member": "18.3 per nm², or 1 for each (1×1) cell of the unreconstructed face", "note": "Bonds cut: 3 C–C and 1 C–O.", "r²SCAN+rVV10": 12.23, "RPBE": 10.79, "rev-vdW-DF2": 12.04, "HSE06": 12.77}], "agreement": {"margin": 0.03, "all methods": {"on_each_member's_sign": {"agree": 3, "disagree": 0}, "on_each_pair's_order": {"agree": 0, "disagree": 3}}, "RPBE against r²SCAN+rVV10": {"on_each_member's_sign": {"agree": 3, "disagree": 0}, "on_each_pair's_order": {"agree": 0, "disagree": 2, "too_close_to_tell": 1}, "mean_difference": -1.29, "mean_absolute_difference_as_percent_of_the_mean_size": 10.6, "mean_absolute_difference_in_changes_between_members_as_percent_of_their_mean_size": 540.0}, "rev-vdW-DF2 against r²SCAN+rVV10": {"on_each_member's_sign": {"agree": 3, "disagree": 0}, "on_each_pair's_order": {"agree": 0, "disagree": 0, "too_close_to_tell": 3}, "mean_difference": -0.177, "mean_absolute_difference_as_percent_of_the_mean_size": 1.4, "mean_absolute_difference_in_changes_between_members_as_percent_of_their_mean_size": 60.0}, "HSE06 against r²SCAN+rVV10": {"on_each_member's_sign": {"agree": 3, "disagree": 0}, "on_each_pair's_order": {"agree": 1, "disagree": 0, "too_close_to_tell": 2}, "mean_difference": 0.5, "mean_absolute_difference_as_percent_of_the_mean_size": 4.1, "mean_absolute_difference_in_changes_between_members_as_percent_of_their_mean_size": 180.0}}}]}